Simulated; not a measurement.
{"material": "amorphous Ni₆₄Si₃₆", "nominal_atomic_percent": {"Ni": 64.0, "Si": 36.0}, "how_its_cells_were_made": "The learned potential PET-MAD-S 1.6 cooled 6 melts of about 100 atoms (starting temperature 1600 to 1800 K) at 18 to 56 K/ps, with its pressure corrected to DFT's, to 45% of their starting temperature, and then to 300 K in a few ps. VASP, in r²SCAN at one k-point, without spin, then relaxed each glass's atoms and volume at 0 K. So fast a quench leaves more disorder than a real glass has, and the composition may really crystallise or unmix.", "cell": "Number 4 of 6. One cell's values scatter about the glass's.", "atoms_in_the_cell": {"Ni": 64, "Si": 36}, "structure": {"method": "A learned potential's quench, relaxed in r²SCAN by VASP.", "cubic_cell_side_angstrom": 10.342, "positions_angstrom": {"Ni": [[5.84, 5.71, 8.51], [1.47, 5.83, 8.12], [9.34, 6.92, 8.54], [1.5, 3.25, 8.66], [8.8, 0.47, 6.12], [10.31, 8.7, 6.84], [7.7, 3.7, 1.11], [5.43, 3.77, 10.06], [2.11, 4.99, 0.33], [4.83, 2.25, 6.36], [0.36, 3.42, 3.45], [4.34, 5.16, 3.6], [4.87, 9.63, 2.08], [3.12, 9.93, 9.19], [0.78, 1.37, 5.02], [1.54, 0.35, 7.32], [5.65, 7.07, 4.76], [8.18, 0.91, 0.94], [1.78, 7.27, 5.97], [3.95, 8.72, 5.9], [9.59, 0.25, 8.58], [3.85, 6.78, 7.47], [0.69, 8.92, 9.39], [8.23, 7.34, 5.81], [5.69, 1.56, 0.98], [4.64, 1.54, 3.26], [9.66, 2.44, 9.71], [6.8, 8.6, 3.38], [3.14, 0.74, 5.08], [4.88, 7.65, 10.32], [7.84, 4.42, 9.23], [6.69, 1.25, 4.76], [3.68, 3.18, 1.73], [0.71, 3.93, 6.31], [8.09, 2.23, 7.74], [6.75, 5.78, 2.59], [7.13, 7.76, 9.19], [2.85, 7.0, 2.28], [7.15, 3.4, 5.86], [8.94, 9.28, 2.31], [3.0, 3.3, 4.6], [0.18, 0.41, 0.92], [7.67, 3.39, 3.5], [6.63, 9.2, 5.8], [9.29, 4.97, 4.86], [8.68, 6.92, 0.92], [2.61, 9.46, 3.21], [9.0, 7.16, 3.44], [1.51, 5.47, 4.45], [7.98, 5.33, 7.08], [8.98, 1.15, 3.54], [5.08, 1.48, 8.8], [2.52, 7.38, 9.83], [3.83, 3.86, 7.98], [3.11, 0.85, 1.04], [5.14, 4.95, 6.08], [0.83, 8.4, 1.55], [9.92, 4.61, 0.36], [1.34, 2.69, 1.02], [7.21, 0.02, 9.18], [4.53, 5.49, 1.22], [5.34, 9.14, 8.02], [6.89, 8.84, 0.99], [0.52, 5.98, 2.14]], "Si": [[5.4, 3.29, 4.46], [8.68, 9.21, 4.59], [6.87, 0.42, 2.64], [5.03, 9.9, 4.34], [10.17, 6.28, 6.45], [5.17, 7.39, 2.31], [6.14, 3.59, 7.82], [3.82, 5.62, 9.43], [8.19, 8.97, 7.59], [0.47, 6.68, 10.27], [3.35, 2.69, 9.93], [5.19, 9.93, 10.19], [0.92, 7.59, 3.71], [2.95, 8.95, 0.96], [2.24, 8.38, 7.8], [2.23, 1.77, 3.02], [9.55, 2.52, 1.73], [8.96, 9.07, 10.31], [8.95, 5.02, 2.54], [7.13, 5.44, 4.85], [5.76, 3.68, 2.12], [9.88, 4.49, 8.33], [1.37, 1.07, 9.54], [2.49, 2.42, 6.66], [3.89, 0.29, 7.16], [6.69, 5.95, 0.26], [10.32, 2.01, 7.36], [1.59, 9.46, 5.35], [6.52, 0.74, 7.03], [3.41, 7.06, 4.45], [2.82, 5.08, 6.25], [0.48, 10.24, 3.12], [7.21, 2.25, 9.77], [6.15, 7.25, 6.97], [9.18, 2.68, 5.24], [2.25, 4.59, 2.55]]}}, "density": {"method": "The volume that VASP's r²SCAN gave after the learned potential's quench.", "known_error": "Against 31 measured amorphous metals it was 3% high on average, and its root-mean-square error in a change was 9%.", "g_per_cm3": 7.16}, "resistivity": {"method": "Calculated by the Kubo–Greenwood formula, in r²SCAN without spin, by our plane-wave PAW DFT code, at 500 eV on a shifted 3×3×3 mesh. The formula's delta function is broadened to a half-width of 0.1 eV at 1/e of its height. The conductivity is averaged over the axes. The structure is VASP's relaxed one, with no thermal motion, so the temperature enters only by the Fermi function. Spin–orbit coupling, localisation beyond the cell, and a real sample's impurities, voids and surfaces are left out.", "known_error": "It narrowly missed our bar on 93 measured amorphous metals with under 40% of Mn, Fe and Co. It was about 10% low on average, and the root-mean-square error of the logarithm was 26% (32% among films), against 53% for one constant. By a split made afterwards, the 71 that are based on transition metals give 21% against 28%, with 83% of clearly different pairs in the right order, where our bar is 85%. All ten that measure over 300 µΩ cm came out at 0.4 to 0.7 of that. Only one of the 93 held nitrogen, and none was a boride or phosphide of an early transition metal.", "at_300_k_microohm_cm": 177.0, "at_other_broadenings_microohm_cm": {"0.05 eV": 171.0, "0.2 eV": 167.0, "0.4 eV": 167.0}, "notes_on_the_results": {"cautions": ["Among the checked alloys that were calculated at 100 to 200 µΩ cm, one constant did as well as this method (22%), so a small difference from another such alloy may not be real."]}}, "density_of_states": {"method": "Our sums over the same levels, in r²SCAN without spin, by our plane-wave PAW DFT code, each broadened by exp(−x²/s²) with s = 0.15 eV, and counting both spins.", "known_error": "It wasn't checked against measurements. A measured Sommerfeld coefficient is larger than the bare one, by the electrons' coupling to vibrations and spins.", "at_the_fermi_level_per_ev_and_atom": 0.39}, "run_times": ["r²SCAN ground state and Kubo–Greenwood sums in our DFT code (100 atoms): 150 s on 16 vCPUs (AMD EPYC)."]}